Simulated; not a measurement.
{"series": "On α-PdCl₂(110), one Pd atom takes one OH after another", "what_changes": "their number", "about": "These values are gathered from the members' own records, and the series may have further members that aren't given here. A pair of members is compared in the methods that have both. The methods disagree on it if two put it in opposite orders, each by more than any stated margin, and it's otherwise too close to tell if one is within that margin. Signs are counted likewise. A percentage is null where the mean size is within the margin. Agreement between methods doesn't show that they're right.", "quantities": [{"quantity": "the energy to take up the last ligand from its acid, in eV", "methods_and_checks": ["A model of a step in thermal atomic layer etching. Materials and reagents are varied systematically, so this pair needn't be a known or workable etch. Each value is the energy of its equation's right side less the left, so a large positive one is a very unfavourable step. What isn't in square brackets is a gas. Each gas is the one written molecule, though some would condense or form dimers, as those of Al and Ga do strongly. Plane-wave PAW DFT, with no zero-point terms. Learned potentials proposed the structures, r²SCAN+rVV10 converged them, and any other method is a single point on those. RPBE has no dispersion term, so can put a state that dispersion binds, as it does a large adsorbed molecule, far too high. This sort missed our check against the temperatures at which chlorosilanes and TiCl₄ begin to etch fluoride powders, which tests only an order. Over 17 cases, the energy of an atom's whole removal from one flat face in r²SCAN+rVV10 put 28 of 38 like pairs (74%) in the measured order, where the mark was 75% and chance gives 50%. Those cases rest on seven slabs, and no other ligand or sort of surface was tested. With two or more ligands on the atom, one search alone can miss a far lower form. "], "members": [{"member": "1", "note": "[surface] + H₂O → [Pd with 1 OH] + HCl.", "r²SCAN+rVV10": 0.8, "HSE06-D3(BJ)": 0.94, "rev-vdW-DF2": 0.78, "RPBE": 0.69}, {"member": "2", "note": "[Pd with 1 OH] + H₂O → [Pd with 2 OH] + HCl.", "r²SCAN+rVV10": 0.76, "HSE06-D3(BJ)": 0.93, "rev-vdW-DF2": 0.74, "RPBE": 0.67}], "agreement": {"margin": 0.03, "all methods but RPBE": {"on_each_member's_sign": {"agree": 2, "disagree": 0}, "on_each_pair's_order": {"agree": 0, "disagree": 0, "too_close_to_tell": 1}}, "all methods": {"on_each_member's_sign": {"agree": 2, "disagree": 0}, "on_each_pair's_order": {"agree": 0, "disagree": 0, "too_close_to_tell": 1}}, "HSE06-D3(BJ) against r²SCAN+rVV10": {"on_each_member's_sign": {"agree": 2, "disagree": 0}, "on_each_pair's_order": {"agree": 0, "disagree": 0, "too_close_to_tell": 1}, "mean_difference": 0.155, "mean_absolute_difference_as_percent_of_the_mean_size": 19.9, "mean_absolute_difference_in_changes_between_members_as_percent_of_their_mean_size": 75.0}, "rev-vdW-DF2 against r²SCAN+rVV10": {"on_each_member's_sign": {"agree": 2, "disagree": 0}, "on_each_pair's_order": {"agree": 1, "disagree": 0}, "mean_difference": -0.02, "mean_absolute_difference_as_percent_of_the_mean_size": 2.6, "mean_absolute_difference_in_changes_between_members_as_percent_of_their_mean_size": 0.0}, "RPBE against r²SCAN+rVV10": {"on_each_member's_sign": {"agree": 2, "disagree": 0}, "on_each_pair's_order": {"agree": 0, "disagree": 0, "too_close_to_tell": 1}, "mean_difference": -0.1, "mean_absolute_difference_as_percent_of_the_mean_size": 12.8, "mean_absolute_difference_in_changes_between_members_as_percent_of_their_mean_size": 50.0}}}, {"quantity": "the energy for the atom to leave with its ligands, in eV", "methods_and_checks": ["A model of a step in thermal atomic layer etching. Materials and reagents are varied systematically, so this pair needn't be a known or workable etch. Each value is the energy of its equation's right side less the left, so a large positive one is a very unfavourable step. What isn't in square brackets is a gas. Each gas is the one written molecule, though some would condense or form dimers, as those of Al and Ga do strongly. Plane-wave PAW DFT, with no zero-point terms. Learned potentials proposed the structures, r²SCAN+rVV10 converged them, and any other method is a single point on those. RPBE has no dispersion term, so can put a state that dispersion binds, as it does a large adsorbed molecule, far too high. This sort missed our check against the temperatures at which chlorosilanes and TiCl₄ begin to etch fluoride powders, which tests only an order. Over 17 cases, the energy of an atom's whole removal from one flat face in r²SCAN+rVV10 put 28 of 38 like pairs (74%) in the measured order, where the mark was 75% and chance gives 50%. Those cases rest on seven slabs, and no other ligand or sort of surface was tested. With two or more ligands on the atom, one search alone can miss a far lower form. "], "members": [{"member": "1", "note": "[Pd with 1 OH] → [vacancy] + PdCl(OH). In r²SCAN+rVV10 another spin of PdCl(OH) lies within 0.3 eV, which the other methods didn't calculate and may prefer. The Pd ion's spin changes, on which methods differ much. In r²SCAN+rVV10 the vacancy can heal by 1.3 eV.", "r²SCAN+rVV10": 5.29, "HSE06-D3(BJ)": 5.48, "rev-vdW-DF2": 4.62, "RPBE": 2.43}, {"member": "2", "note": "[Pd with 2 OH] → [vacancy] + Pd(OH)₂. The Pd ion's spin changes, on which methods differ much. In r²SCAN+rVV10 the vacancy can heal by 1.3 eV.", "r²SCAN+rVV10": 5.45, "HSE06-D3(BJ)": 5.52, "rev-vdW-DF2": 4.75, "RPBE": 2.62}], "agreement": {"margin": 0.03, "all methods but RPBE": {"on_each_member's_sign": {"agree": 2, "disagree": 0}, "on_each_pair's_order": {"agree": 1, "disagree": 0}}, "all methods": {"on_each_member's_sign": {"agree": 2, "disagree": 0}, "on_each_pair's_order": {"agree": 1, "disagree": 0}}, "HSE06-D3(BJ) against r²SCAN+rVV10": {"on_each_member's_sign": {"agree": 2, "disagree": 0}, "on_each_pair's_order": {"agree": 1, "disagree": 0}, "mean_difference": 0.13, "mean_absolute_difference_as_percent_of_the_mean_size": 2.4, "mean_absolute_difference_in_changes_between_members_as_percent_of_their_mean_size": 75.0}, "rev-vdW-DF2 against r²SCAN+rVV10": {"on_each_member's_sign": {"agree": 2, "disagree": 0}, "on_each_pair's_order": {"agree": 1, "disagree": 0}, "mean_difference": -0.685, "mean_absolute_difference_as_percent_of_the_mean_size": 12.8, "mean_absolute_difference_in_changes_between_members_as_percent_of_their_mean_size": 18.8}, "RPBE against r²SCAN+rVV10": {"on_each_member's_sign": {"agree": 2, "disagree": 0}, "on_each_pair's_order": {"agree": 1, "disagree": 0}, "mean_difference": -2.84, "mean_absolute_difference_as_percent_of_the_mean_size": 53.0, "mean_absolute_difference_in_changes_between_members_as_percent_of_their_mean_size": 18.7}}}, {"quantity": "the energy of the whole removal from this site, in eV", "methods_and_checks": ["A model of a step in thermal atomic layer etching. Materials and reagents are varied systematically, so this pair needn't be a known or workable etch. Each value is the energy of its equation's right side less the left, so a large positive one is a very unfavourable step. What isn't in square brackets is a gas. Each gas is the one written molecule, though some would condense or form dimers, as those of Al and Ga do strongly. Plane-wave PAW DFT, with no zero-point terms. Learned potentials proposed the structures, r²SCAN+rVV10 converged them, and any other method is a single point on those. RPBE has no dispersion term, so can put a state that dispersion binds, as it does a large adsorbed molecule, far too high. This sort missed our check against the temperatures at which chlorosilanes and TiCl₄ begin to etch fluoride powders, which tests only an order. Over 17 cases, the energy of an atom's whole removal from one flat face in r²SCAN+rVV10 put 28 of 38 like pairs (74%) in the measured order, where the mark was 75% and chance gives 50%. Those cases rest on seven slabs, and no other ligand or sort of surface was tested. With two or more ligands on the atom, one search alone can miss a far lower form. "], "members": [{"member": "1", "note": "[surface] + H₂O → [vacancy] + PdCl(OH) + HCl. In r²SCAN+rVV10 another spin of PdCl(OH) lies within 0.3 eV, which the other methods didn't calculate and may prefer. The Pd ion's spin changes, on which methods differ much. In r²SCAN+rVV10 the vacancy can heal by 1.3 eV.", "r²SCAN+rVV10": 6.08, "HSE06-D3(BJ)": 6.43, "rev-vdW-DF2": 5.41, "RPBE": 3.11}, {"member": "2", "note": "[surface] + 2 H₂O → [vacancy] + Pd(OH)₂ + 2 HCl. The Pd ion's spin changes, on which methods differ much. In r²SCAN+rVV10 the vacancy can heal by 1.3 eV.", "r²SCAN+rVV10": 7.01, "HSE06-D3(BJ)": 7.39, "rev-vdW-DF2": 6.27, "RPBE": 3.97}], "agreement": {"margin": 0.03, "all methods but RPBE": {"on_each_member's_sign": {"agree": 2, "disagree": 0}, "on_each_pair's_order": {"agree": 1, "disagree": 0}}, "all methods": {"on_each_member's_sign": {"agree": 2, "disagree": 0}, "on_each_pair's_order": {"agree": 1, "disagree": 0}}, "HSE06-D3(BJ) against r²SCAN+rVV10": {"on_each_member's_sign": {"agree": 2, "disagree": 0}, "on_each_pair's_order": {"agree": 1, "disagree": 0}, "mean_difference": 0.365, "mean_absolute_difference_as_percent_of_the_mean_size": 5.6, "mean_absolute_difference_in_changes_between_members_as_percent_of_their_mean_size": 3.2}, "rev-vdW-DF2 against r²SCAN+rVV10": {"on_each_member's_sign": {"agree": 2, "disagree": 0}, "on_each_pair's_order": {"agree": 1, "disagree": 0}, "mean_difference": -0.705, "mean_absolute_difference_as_percent_of_the_mean_size": 10.8, "mean_absolute_difference_in_changes_between_members_as_percent_of_their_mean_size": 7.5}, "RPBE against r²SCAN+rVV10": {"on_each_member's_sign": {"agree": 2, "disagree": 0}, "on_each_pair's_order": {"agree": 1, "disagree": 0}, "mean_difference": -3.0, "mean_absolute_difference_as_percent_of_the_mean_size": 45.9, "mean_absolute_difference_in_changes_between_members_as_percent_of_their_mean_size": 7.5}}}, {"quantity": "the energy of the whole removal from the bulk crystal, in eV", "methods_and_checks": ["A model of a step in thermal atomic layer etching. Materials and reagents are varied systematically, so this pair needn't be a known or workable etch. Each value is the energy of its equation's right side less the left, so a large positive one is a very unfavourable step. What isn't in square brackets is a gas. Each gas is the one written molecule, though some would condense or form dimers, as those of Al and Ga do strongly. Plane-wave PAW DFT, with no zero-point terms. Learned potentials proposed the structures, r²SCAN+rVV10 converged them, and any other method is a single point on those. RPBE has no dispersion term, so can put a state that dispersion binds, as it does a large adsorbed molecule, far too high. This sort missed our check against the temperatures at which chlorosilanes and TiCl₄ begin to etch fluoride powders, which tests only an order. Over 17 cases, the energy of an atom's whole removal from one flat face in r²SCAN+rVV10 put 28 of 38 like pairs (74%) in the measured order, where the mark was 75% and chance gives 50%. Those cases rest on seven slabs, and no other ligand or sort of surface was tested. With two or more ligands on the atom, one search alone can miss a far lower form. "], "members": [{"member": "1", "note": "[Pd's share of the crystal] + H₂O → PdCl(OH) + HCl. In r²SCAN+rVV10 another spin of PdCl(OH) lies within 0.3 eV, which the other methods didn't calculate and may prefer. The Pd ion's spin changes, on which methods differ much.", "r²SCAN+rVV10": 3.79, "HSE06-D3(BJ)": 3.89, "rev-vdW-DF2": 3.48, "RPBE": 2.22}, {"member": "2", "note": "[Pd's share of the crystal] + 2 H₂O → Pd(OH)₂ + 2 HCl. The Pd ion's spin changes, on which methods differ much.", "r²SCAN+rVV10": 4.71, "HSE06-D3(BJ)": 4.85, "rev-vdW-DF2": 4.34, "RPBE": 3.07}], "agreement": {"margin": 0.03, "all methods but RPBE": {"on_each_member's_sign": {"agree": 2, "disagree": 0}, "on_each_pair's_order": {"agree": 1, "disagree": 0}}, "all methods": {"on_each_member's_sign": {"agree": 2, "disagree": 0}, "on_each_pair's_order": {"agree": 1, "disagree": 0}}, "HSE06-D3(BJ) against r²SCAN+rVV10": {"on_each_member's_sign": {"agree": 2, "disagree": 0}, "on_each_pair's_order": {"agree": 1, "disagree": 0}, "mean_difference": 0.12, "mean_absolute_difference_as_percent_of_the_mean_size": 2.8, "mean_absolute_difference_in_changes_between_members_as_percent_of_their_mean_size": 4.3}, "rev-vdW-DF2 against r²SCAN+rVV10": {"on_each_member's_sign": {"agree": 2, "disagree": 0}, "on_each_pair's_order": {"agree": 1, "disagree": 0}, "mean_difference": -0.34, "mean_absolute_difference_as_percent_of_the_mean_size": 8.0, "mean_absolute_difference_in_changes_between_members_as_percent_of_their_mean_size": 6.5}, "RPBE against r²SCAN+rVV10": {"on_each_member's_sign": {"agree": 2, "disagree": 0}, "on_each_pair's_order": {"agree": 1, "disagree": 0}, "mean_difference": -1.6, "mean_absolute_difference_as_percent_of_the_mean_size": 37.8, "mean_absolute_difference_in_changes_between_members_as_percent_of_their_mean_size": 7.6}}}]}